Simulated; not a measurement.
{"formula": "MgCO3", "space_group": "Pnma", "property": "relaxed structure and formation energy", "method": {"name": "r²SCAN", "program": "dft", "known_error": "On oxides and halides in our tests, it missed measured formation enthalpies by 0.07 eV per atom and volumes by 1% on average. Its competing phases and elements may have used any of our builds. Put on one zero, their energies agreed within 0.13 meV per atom in nine of ten, but about one magnetic run in fifty ended in another state."}, "notes": ["A learned potential took the relaxation's first steps, and DFT finished it. No distortion of lower symmetry was looked for, except any that an order of spins or orbitals brings, so the crystal may be unstable against one.", "The hull is built from a list of measured and predicted phases of these elements, in the same method. Most of those were relaxed by a learned potential and then loosely by DFT, which in a few left the potential's cell as it was.", "A label such as O1 counts that element's sites, in the structure's order.", "The formation energy is relative to hcp Mg, graphite and O₂ molecules.", "The gap in r²SCAN is typically 20 to 30% too narrow, by our tests."], "structure": {"cell": {"a": 5.844, "b": 7.561, "c": 4.339}, "sites": [["Mg", "4a", 0, 0, 0], ["C", "4c", 0.1344, 0.25, 0.4964], ["O", "4c", 0.0481, 0.25, 0.2262], ["O", "8d", 0.1829, 0.1031, 0.6317]], "relaxed_in": "r²SCAN", "before_relaxation": {"source": "a calculated one from the Alexandria database", "space_group": "Pnma", "cell": {"a": 5.937, "b": 7.65, "c": 4.388}, "sites": [["Mg", "4a", 0, 0, 0], ["C", "4c", 0.1352, 0.25, 0.495], ["O", "4c", 0.0497, 0.25, 0.2248], ["O", "8d", 0.1828, 0.1032, 0.6299]]}}, "values": {"formation_energy_eV_per_atom": -2.17, "energy_above_hull_meV_per_atom": 41, "cohesive_energy_eV_per_atom": 5.74, "band_gap_eV": 5.4, "gap_is_direct": false, "least_direct_gap_eV": 5.42, "density_g_per_cm3": 2.92, "volume_Å3_per_atom": 9.59, "magnetic_order": "none", "dimensions_of_bonding": 3, "is_polar": false, "nearest_neighbours_Å": {"C–O": 1.28, "Mg–O": 2.07}, "neighbours": {"Mg": "6 O (2 at 2.07, 2 at 2.09 and 2 at 2.15 Å) [MgO₆ octahedron, angles 84 to 96°]", "C": "3 O (1 at 1.28 and 2 at 1.29 Å)", "O1": "1 C at 1.28 Å and 2 Mg at 2.15 Å", "O2": "1 C at 1.29 Å and 2 Mg at 2.07 and 2.09 Å"}, "shortest_distances_of_other_pairs_Å": {"Mg–Mg": 3.64}, "lowest_mixture_of_other_formulas": [{"formula": "Mg3O(CO3)2", "space_group": "I-42m", "share_of_atoms": 0.8, "formation_energy_eV_per_atom": -2.234, "structure_is_from": "the Materials Project"}, {"formula": "CO2", "space_group": "Pa-3", "share_of_atoms": 0.2, "formation_energy_eV_per_atom": -1.365, "structure_is_from": "the Materials Project"}], "energy_above_that_mixture_meV_per_atom": -110}, "measured": ["Measured on MgCO3 (R-3c): cohesive energy 2725 kJ/mol (standard enthalpy of atomisation).", "Measured on MgCO3 (R-3c): cohesive energy 2725 kJ/mol, or 5.649 eV per atom (standard enthalpy of atomization).", "Measured on MgCO3 (R-3c): cohesive energy 2707.7 kJ/mol (298 K).", "Measured on MgCO3 (magnesite, R-3c): density 3.05 g/cm³ (approximate, natural mineral).", "Measured on MgCO3 (magnesite, R-3c): density 3 g/cm³ (288 to 293 K).", "Measured on MgCO3 (magnesite, R-3c): density 3 g/cm³ (specific gravity).", "Measured on MgCO3 (R-3c): formation enthalpy -1112 kJ/mol, or -2.305 eV/atom (298.15 K, aqueous solubility measurements).", "Measured on MgCO3 (R-3c): formation enthalpy -1112.9 kJ/mol (298 K).", "Measured on MgCO3 (R-3c): formation enthalpy -1096 kJ/mol (298 K).", "Measured on MgCO3 (R-3c): volume 9.32 Å³/atom (diffraction)."], "notes_on_the_results": {"notes": ["Through its 6 O, Mg shares corners with 6 Mg (Mg–O–Mg 122 to 123°) and 6 C. Through its 3 O, C shares corners with 6 Mg.", "The crystal lies 41 meV per atom above another structure of this formula, a measured one (COD 9000971) in space group R-3c. That structure has a formation energy of −2.211 eV per atom and 9.3 Å³ per atom, and is listed with 10 atoms in its primitive cell. On its own mesh of k-points, that structure's gap is 5.8 eV in r²SCAN.", "The relaxed crystal is itself among the listed phases, one built by analogy.", "No moments survive from a start with parallel spins.", "The band gap is indirect, from a point near k = (0, 0, 0.29) to a point near k = (0, 0, 0.43). At their nearest, the two edges' k-points lie 0.21 Å⁻¹ apart. The least direct gap lies at a point near k = (0, 0, 0.4). Here k is in the reciprocal axes of the conventional cell."]}, "run_times": {"relaxation_and_ground_state": ["The learned potential PET-MAD, first guess at the structure, which DFT may not use (20 atoms): 12 s on 4 vCPUs (AMD EPYC).", "r²SCAN single point, 2 runs (20 atoms): 12 s (48 k-points, spin-polarised) and 12 s (200 k-points) on 4 vCPUs (AMD EPYC).", "r²SCAN relaxation (20 atoms, 48 k-points, 5 steps): 13 s on 4 vCPUs (AMD EPYC).", "r²SCAN single point with band energies (20 atoms, 48 k-points, bands at 89 k-points): 6 s on 16 vCPUs (AMD EPYC).", "r²SCAN single point with band energies (20 atoms, 48 k-points, bands at 20 k-points): 11 s on 4 vCPUs (AMD EPYC).", "Together these used 5.6 vCPU-minutes."]}}